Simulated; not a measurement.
{"formula": "Ca4PbPo5", "space_group": "I4/mmm", "property": "electric field gradients and quadrupole couplings", "method": {"name": "r²SCAN+rVV10", "program": "dft", "known_error": "In our tests on 74 crystals, 83 quadrupole couplings of various elements lay typically 10% from the measured ones, and within 25% four times in five, though small ones can be far off."}, "notes": ["The gradients are for atoms at rest. Vzz is the tensor's principal value of largest size. A coupling is the size of eQVzz/h, for the isotope's tabulated quadrupole moment Q (Stone, IAEA, INDC(NDS)-0833, 2021). A site's number counts its element's sites in the structure's order.", "Spin–orbit coupling is left out, which can move the gradients at and beside Pb and Po. In our tests it moved some heavy elements' by next to nothing, and Bi's in Bi₂Se₃ by over half.", "The remaining notes are on the crystal's structure and ground state.", "Nearly all the compounds of Po from which the hull is built are copies of like elements' compounds, so a missing competing phase is likelier than usual.", "The ground state's two gaps alone don't show whether spin–orbit coupling has inverted the bands.", "Without spin–orbit coupling, the gap in r²SCAN+rVV10 of a compound of Pb, Bi or Po can be far wider than the real one, as it is in PbTe and Bi₂Te₃.", "With spin–orbit coupling a gap in r²SCAN+rVV10 is usually too narrow, unless the bands are inverted, so it needn't be nearer the real one than the gap without."], "structure": {"cell": {"a": 4.617, "c": 32.703}, "sites": [["Ca", "4e", 0, 0, 0.2008], ["Ca", "4e", 0, 0, 0.3996], ["Pb", "2a", 0, 0, 0], ["Po", "2b", 0, 0, 0.5], ["Po", "4e", 0, 0, 0.1011], ["Po", "4e", 0, 0, 0.2999]], "relaxed_in": "r²SCAN+rVV10", "starting_structure": "a guess, made by putting other elements into another crystal's structure, with its cell estimated from like compounds, by learned potentials and a fit to DFT's volumes"}, "values": {"sites": {"Ca1": {"Vzz_1e21_V_per_m2": -0.071, "asymmetry": 0.0, "Vzz_axis": "along c (towards a neighbouring Po)", "isotope": "43Ca", "quadrupole_coupling_size_MHz": 0.07, "highest_NQR_line_MHz": 0.015}, "Ca2": {"Vzz_1e21_V_per_m2": 0.105, "asymmetry": 0.0, "Vzz_axis": "along c (towards a neighbouring Po)", "isotope": "43Ca", "quadrupole_coupling_size_MHz": 0.103, "highest_NQR_line_MHz": 0.022}, "Pb": {"Vzz_1e21_V_per_m2": 10.5, "asymmetry": 0.0}, "Po1": {"Vzz_1e21_V_per_m2": -49.3, "asymmetry": 0.0}, "Po2": {"Vzz_1e21_V_per_m2": 21.1, "asymmetry": 0.0}, "Po3": {"Vzz_1e21_V_per_m2": -0.64, "asymmetry": 0.0}}}, "ground_state": {"method": "r²SCAN+rVV10", "program": "dft", "energy_above_hull_meV_per_atom": 8, "magnetic_order": "none"}, "notes_on_the_results": {"notes": ["We haven't compared a gradient at Pb, Po1, Po2 and Po3 with measurement, so the known error doesn't cover it."]}, "run_times": {"this_property": ["r²SCAN+rVV10 single point with electric field gradients (10 atoms, 128 k-points): 39 s on 4 vCPUs (Intel Xeon)."]}}